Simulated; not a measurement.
{"material": "amorphous SiO₂/largely crystalline HfO₂ with an oxide layer of 75% Ti and 25% In", "family": "dipole layers between amorphous silica and largely crystalline hafnia", "design": {"dopant": "In", "codopant": "Ti", "share": 75}, "added_cations_1e14_per_cm2": {"In": 1.81, "Ti": 5.44}, "method": "Learned potentials made this structure. NEP89 quenched the two films, and PET-MAD relaxed them, and then, with every mass set to 25 u, melted the middle of the stack at 5000 K, held it at 3200 K for 4.5 ps, cooled it to 1400 K in 9 ps and then to 100 K, and relaxed it. r²SCAN at 500 eV (PAW, Γ point, dipole correction) then relaxed it for up to 12 steps, towards 0.12 eV/Å. Atoms tagged 0 stayed where the potentials put them, and those tagged 2 moved as one body. The undoped stacks' and crystalline oxides' values were calculated beforehand in the DFT code, with the same PAW files. A threshold shift is the vacuum step of a blank, which is the same stack with a layer of HfO₂, less this stack's.", "check_against_measurements": "This method missed its check: for six elements, differences between mean shifts were 0.32 V off, where 0.25 was allowed and predicting no change gives 0.44. That supports a large change's direction, and not its size. The other quantities are unchecked. No measured shift was compared for In. Measured with Ti alone, in other stacks: about +0.25 V for 1 nm of its oxide (Maeng et al., Applied Physics Letters 96, 082905, 2010).", "limits": "There is no silicon channel, gate metal or fixed charge, and the layer was put at the interface by hand. The potentials have no explicit long-range electrostatics. PET-MAD's energies favour large dipoles more than r²SCAN's do, so it probably exaggerates differences between layers. The slab's free faces can set its gap. The melt's height is fixed by an assumed volume for each oxide, which the added thickness mostly repeats.", "note": "This is one small glass. Its step scatters from glass to glass by 0.6 to 1.2 V, depending on the layer, so only the mean of many is a prediction. A state's shares are as the DFT code divides it among the atoms, and another division would give other shares.", "zero_of_the_shifts": "The blank only adds HfO₂ to HfO₂, which should shift nothing, yet its vacuum step lies 0.26 ± 0.05 V from that of the stack with no layer, for an unknown cause. So the zero of these shifts is unsure by about that much, and those from the blank were mostly more negative than the measured ones. This layer's mean shift is negative from the blank and positive from the stack with no layer, so the calculation doesn't show which way it moves a threshold.", "threshold_shift_of_all_cells_V": {"mean": -0.133, "standard_error": 0.06, "cells": 127, "mean_from_the_stack_with_no_layer": 0.128}, "r2SCAN": {"vacuum_step_hafnia_less_silica_eV": -1.964, "slab_gap_eV": 3.185, "highest_filled_state_shares": {"Si": 0.02, "O": 0.95, "Hf": 0.0, "Ti": 0.01, "In": 0.01}, "lowest_empty_state_shares": {"Si": 0.01, "O": 0.21, "Hf": 0.02, "Ti": 0.75, "In": 0.01}, "threshold_shift_V": 0.716, "largest_force_left_eV_per_angstrom": 0.094, "dopants": {"In": {"effective_coordination_number": 4.92, "oxygen_bond_angstrom": 2.127, "share_of_its_oxygens_on_Si": 0.44, "share_of_its_oxygens_on_Hf": 0.44}, "Ti": {"effective_coordination_number": 4.71, "oxygen_bond_angstrom": 1.901, "share_of_its_oxygens_on_Si": 0.43, "share_of_its_oxygens_on_Hf": 0.52}}, "Si_O_Si_bridges": 40, "oxygens_on_one_Si": 16, "O_O_bonds": 0}, "structure_from_the_learned_potentials": {"cell_angstrom": [10.5, 10.5, 29.0], "elements": "Si O O O O O O Si O Si O O Si O Si Si O O O O O O O Si O Si Si Si O Si O O Si O Si O O O Si Si O O O O O O Si Si O O O O O O Si Si O O O O O Si Si O O O O Si O Si O Si Hf O O Hf O O Hf Hf Hf O O Hf O O Hf O O O O O O Hf Hf O O Hf O O O O O O O O Hf O O Hf O O Hf Hf O O Hf O O O O O O Hf O Hf O O O Hf O O O Hf Hf Hf Hf O O O O O Hf Hf O O O Ti O O Ti O Ti Ti O O Ti Ti O In O O O In O O O", "tags": "11101010101011101001100101010110001111101001011000011100110100110100000121111222111222112121221211121112111222122122121122212111121221212121222211111111111111111111111", "positions_angstrom": [[7.221, 4.48, 11.981], [3.565, 9.894, 10.389], [10.416, 7.264, 16.521], [4.388, 4.452, 6.172], [1.768, 8.358, 9.385], [7.135, 4.186, 6.104], [1.188, 5.426, 12.136], [8.097, 5.47, 6.48], [6.232, 3.207, 12.109], [2.338, 1.19, 5.916], [6.365, 1.526, 9.91], [5.652, 2.505, 7.549], [5.947, 7.87, 9.661], [6.997, 6.671, 9.927], [5.691, 1.622, 16.665], [0.326, 8.301, 8.541], [4.536, 8.538, 16.512], [5.387, 7.601, 8.149], [7.51, 8.94, 7.083], [9.385, 0.126, 10.396], [1.862, 0.826, 11.568], [2.685, 3.723, 7.884], [7.8, 0.941, 7.673], [2.395, 6.369, 12.611], [9.202, 10.196, 5.527], [6.123, 1.7, 11.515], [0.176, 9.542, 5.858], [5.23, 4.46, 16.187], [9.549, 5.746, 5.779], [3.353, 0.881, 10.922], [9.97, 0.547, 12.846], [5.148, 8.707, 5.887], [6.307, 1.23, 8.321], [0.181, 9.492, 7.473], [3.018, 8.387, 10.446], [6.463, 5.828, 12.551], [8.668, 1.738, 14.522], [4.506, 7.66, 10.41], [7.316, 5.289, 9.179], [5.132, 10.328, 6.144], [8.577, 4.436, 12.823], [1.743, 5.409, 5.944], [5.978, 4.854, 8.385], [5.228, 5.3, 14.824], [0.517, 6.892, 7.751], [3.44, 1.931, 9.676], [5.145, 6.146, 13.451], [0.481, 6.482, 6.177], [0.49, 7.967, 5.391], [2.345, 2.781, 5.458], [3.814, 0.568, 5.598], [6.971, 9.146, 9.954], [8.578, 8.485, 11.925], [3.876, 5.698, 12.537], [2.765, 4.144, 6.314], [6.256, 7.944, 6.819], [7.71, 4.366, 10.431], [2.264, 6.604, 14.251], [8.501, 5.274, 8.055], [4.615, 1.22, 11.885], [6.557, 0.323, 5.481], [7.849, 10.387, 6.412], [8.595, 9.157, 10.473], [9.521, 8.237, 9.471], [1.267, 0.123, 5.286], [0.895, 2.274, 9.571], [5.297, 0.058, 7.769], [2.272, 2.344, 8.629], [1.971, 1.234, 7.499], [5.749, 4.013, 6.995], [7.004, 6.656, 6.2], [8.426, 0.55, 13.375], [9.899, 2.226, 23.278], [3.254, 2.495, 19.022], [7.193, 3.738, 20.03], [10.392, 5.48, 19.475], [9.934, 0.758, 19.504], [3.501, 3.975, 23.705], [2.059, 7.474, 22.183], [4.65, 5.723, 23.271], [3.117, 4.683, 18.585], [1.611, 9.56, 17.759], [4.468, 9.524, 19.125], [9.897, 5.725, 23.287], [5.899, 5.724, 21.686], [5.941, 0.473, 23.653], [1.129, 2.18, 19.454], [10.094, 6.059, 14.266], [8.75, 7.476, 23.714], [8.654, 1.964, 17.332], [8.753, 0.482, 23.713], [1.914, 0.421, 20.134], [8.75, 3.974, 23.709], [4.648, 9.221, 23.277], [0.536, 9.418, 19.537], [0.649, 9.219, 21.702], [4.764, 4.27, 19.788], [2.263, 0.911, 16.328], [1.254, 2.098, 17.511], [0.692, 3.977, 23.651], [2.347, 9.513, 15.281], [1.09, 5.251, 17.864], [9.858, 3.499, 19.521], [3.177, 9.222, 21.889], [8.52, 5.726, 18.564], [6.113, 5.138, 17.372], [1.008, 5.784, 15.753], [8.428, 2.226, 21.889], [0.693, 0.475, 23.652], [7.314, 7.476, 22.18], [9.914, 7.727, 19.228], [3.501, 7.473, 23.704], [9.9, 9.225, 23.289], [6.362, 5.533, 19.306], [8.428, 9.228, 21.902], [3.173, 5.724, 21.888], [8.386, 2.114, 19.263], [0.656, 2.224, 21.696], [2.509, 7.091, 16.604], [7.139, 0.545, 20.07], [0.647, 5.728, 21.7], [3.18, 2.222, 21.895], [5.942, 3.98, 23.652], [5.014, 2.352, 19.806], [3.502, 0.472, 23.708], [6.301, 9.245, 19.556], [1.982, 7.84, 19.9], [1.733, 4.178, 20.068], [2.102, 1.73, 14.509], [7.315, 0.476, 22.185], [4.187, 6.435, 18.823], [8.426, 5.727, 21.899], [5.941, 7.47, 23.648], [8.654, 7.513, 17.518], [7.312, 3.977, 22.18], [3.246, 8.158, 18.333], [4.648, 2.224, 23.284], [6.92, 7.385, 20.077], [5.902, 2.23, 21.701], [6.996, 8.638, 17.803], [0.691, 7.476, 23.661], [5.902, 9.22, 21.695], [2.063, 3.973, 22.179], [2.064, 0.472, 22.181], [0.115, 8.685, 14.297], [7.793, 7.358, 15.562], [0.161, 0.579, 15.61], [0.2, 1.354, 11.048], [4.937, 7.703, 13.988], [8.008, 9.783, 14.334], [0.441, 9.084, 15.903], [3.682, 4.301, 16.717], [10.356, 4.584, 13.12], [3.368, 8.02, 15.219], [9.301, 9.517, 16.932], [5.837, 2.989, 15.824], [8.744, 0.688, 16.125], [0.399, 1.926, 14.104], [4.202, 1.05, 16.604], [6.401, 8.885, 15.665], [7.262, 0.845, 12.3], [6.722, 0.455, 16.19], [6.11, 1.992, 18.217], [8.858, 7.743, 13.767], [2.397, 7.795, 11.838], [0.484, 3.825, 14.755], [0.195, 2.81, 12.373]]}, "structure_after_r2SCAN": {"cell_angstrom": [10.5, 10.5, 29.0], "elements": "Si O O O O O O Si O Si O O Si O Si Si O O O O O O O Si O Si Si Si O Si O O Si O Si O O O Si Si O O O O O O Si Si O O O O O O Si Si O O O O O Si Si O O O O Si O Si O Si Hf O O Hf O O Hf Hf Hf O O Hf O O Hf O O O O O O Hf Hf O O Hf O O O O O O O O Hf O O Hf O O Hf Hf O O Hf O O O O O O Hf O Hf O O O Hf O O O Hf Hf Hf Hf O O O O O Hf Hf O O O Ti O O Ti O Ti Ti O O Ti Ti O In O O O In O O O", "tags": "11101010101011101001100101010110001111101001011000011100110100110100000121111222111222112121221211121112111222122122121122212111121221212121222211111111111111111111111", "positions_angstrom": [[7.173, 4.44, 11.952], [3.558, 9.89, 10.35], [10.328, 7.214, 16.403], [4.388, 4.452, 6.172], [1.769, 8.367, 9.361], [7.135, 4.186, 6.104], [1.13, 5.402, 12.005], [8.097, 5.47, 6.48], [6.176, 3.181, 12.085], [2.338, 1.19, 5.916], [6.338, 1.509, 9.909], [5.652, 2.505, 7.549], [5.946, 7.871, 9.653], [7.004, 6.677, 9.916], [5.6, 1.592, 16.542], [0.326, 8.301, 8.541], [4.47, 8.46, 16.409], [5.387, 7.601, 8.149], [7.51, 8.94, 7.083], [9.35, 0.137, 10.343], [1.834, 0.795, 11.534], [2.685, 3.723, 7.884], [7.8, 0.941, 7.673], [2.341, 6.328, 12.504], [9.202, 10.196, 5.527], [6.077, 1.671, 11.504], [0.176, 9.542, 5.858], [5.094, 4.42, 16.055], [9.549, 5.746, 5.779], [3.33, 0.864, 10.902], [9.94, 0.523, 12.797], [5.148, 8.707, 5.887], [6.307, 1.23, 8.321], [0.181, 9.492, 7.473], [3.018, 8.384, 10.418], [6.423, 5.8, 12.49], [8.629, 1.72, 14.46], [4.511, 7.666, 10.412], [7.315, 5.29, 9.17], [5.132, 10.328, 6.144], [8.52, 4.373, 12.803], [1.743, 5.409, 5.944], [5.978, 4.854, 8.385], [5.105, 5.276, 14.707], [0.517, 6.892, 7.751], [3.432, 1.929, 9.677], [5.073, 6.119, 13.336], [0.481, 6.482, 6.177], [0.49, 7.967, 5.391], [2.345, 2.781, 5.458], [3.814, 0.568, 5.598], [6.96, 9.155, 9.92], [8.529, 8.526, 11.897], [3.819, 5.658, 12.405], [2.765, 4.144, 6.314], [6.256, 7.944, 6.819], [7.688, 4.347, 10.412], [2.21, 6.533, 14.147], [8.501, 5.274, 8.055], [4.577, 1.184, 11.89], [6.557, 0.323, 5.481], [7.849, 10.387, 6.412], [8.576, 9.165, 10.434], [9.524, 8.231, 9.471], [1.267, 0.123, 5.286], [0.885, 2.282, 9.548], [5.297, 0.058, 7.769], [2.272, 2.344, 8.629], [1.971, 1.234, 7.499], [5.749, 4.013, 6.995], [7.004, 6.656, 6.2], [8.397, 0.52, 13.323], [9.759, 2.21, 23.145], [3.138, 2.465, 18.886], [7.078, 3.722, 19.908], [10.283, 5.455, 19.352], [9.805, 0.726, 19.399], [3.361, 3.958, 23.572], [1.919, 7.457, 22.05], [4.51, 5.707, 23.138], [3.014, 4.644, 18.465], [1.544, 9.536, 17.642], [4.378, 9.496, 18.994], [9.758, 5.709, 23.154], [5.759, 5.708, 21.553], [5.801, 0.456, 23.519], [1.004, 2.157, 19.321], [10.05, 6.026, 14.156], [8.61, 7.46, 23.58], [8.578, 1.924, 17.233], [8.613, 0.466, 23.58], [1.79, 0.396, 20.0], [8.611, 3.958, 23.575], [4.508, 9.204, 23.144], [0.42, 9.397, 19.396], [0.509, 9.202, 21.568], [4.659, 4.227, 19.647], [2.191, 0.846, 16.256], [1.126, 2.049, 17.39], [0.552, 3.96, 23.518], [2.293, 9.474, 15.177], [0.995, 5.237, 17.751], [9.744, 3.474, 19.388], [3.037, 9.206, 21.756], [8.399, 5.704, 18.448], [5.972, 5.089, 17.247], [0.947, 5.739, 15.644], [8.288, 2.21, 21.756], [0.553, 0.459, 23.518], [7.174, 7.459, 22.047], [9.829, 7.677, 19.112], [3.361, 7.457, 23.571], [9.76, 9.208, 23.156], [6.248, 5.506, 19.169], [8.288, 9.211, 21.769], [3.033, 5.707, 21.755], [8.267, 2.1, 19.148], [0.516, 2.208, 21.563], [2.419, 7.075, 16.482], [6.998, 0.538, 19.94], [0.507, 5.712, 21.567], [3.04, 2.206, 21.762], [5.802, 3.964, 23.519], [4.894, 2.309, 19.669], [3.362, 0.455, 23.575], [6.203, 9.225, 19.424], [1.885, 7.837, 19.778], [1.618, 4.157, 19.94], [2.034, 1.7, 14.459], [7.176, 0.46, 22.052], [4.072, 6.402, 18.705], [8.286, 5.71, 21.766], [5.801, 7.454, 23.514], [8.572, 7.474, 17.39], [7.172, 3.96, 22.047], [3.154, 8.128, 18.215], [4.508, 2.207, 23.151], [6.794, 7.363, 19.953], [5.762, 2.214, 21.568], [6.925, 8.627, 17.687], [0.552, 7.459, 23.528], [5.762, 9.203, 21.562], [1.923, 3.957, 22.046], [1.925, 0.456, 22.048], [0.086, 8.628, 14.182], [7.704, 7.32, 15.46], [0.094, 0.505, 15.509], [0.181, 1.335, 10.98], [4.864, 7.672, 13.869], [8.003, 9.767, 14.308], [0.386, 9.028, 15.792], [3.54, 4.287, 16.578], [10.311, 4.55, 13.016], [3.302, 7.975, 15.096], [9.261, 9.472, 16.876], [5.685, 2.949, 15.678], [8.694, 0.634, 16.048], [0.338, 1.896, 14.035], [4.123, 0.98, 16.523], [6.326, 8.873, 15.566], [7.212, 0.814, 12.283], [6.646, 0.439, 16.077], [6.014, 2.004, 18.082], [8.805, 7.692, 13.698], [2.371, 7.784, 11.795], [0.446, 3.807, 14.656], [0.164, 2.779, 12.304]]}, "run_times": ["melt and quench of 2 cells with the learned potential PET-MAD, 64 runs (167 atoms): 2,274 to 6,223 s each on 4 vCPUs (AMD EPYC, Intel Xeon).", "r²SCAN relaxation, 128 runs (167 atoms): 106 to 886 s each on 16 vCPUs (AMD EPYC, Intel Xeon).", "HSE06 single point, 4 runs (167 atoms): 436 to 831 s each on 16 vCPUs (AMD EPYC, Intel Xeon)."]}